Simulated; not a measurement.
{"material": "amorphous Ta₇₀Ti₃₀ oxide", "nominal_atomic_percent": {"O": 70.15, "Ta": 20.9, "Ti": 8.96}, "how_its_cells_were_made": "The learned potential PET-MAD-S 1.6 cooled 6 melts of about 100 atoms (starting temperature 3900 to 4500 K) at 85 to 98 K/ps, with its pressure corrected to DFT's, to 45% of their starting temperature, and then to 300 K in a few ps. VASP, in r²SCAN+rVV10 without spin, then relaxed each glass's atoms and volume at 0 K. Springs kept the hot anions from pairing. So fast a quench leaves more disorder than a real glass has, and the composition may really crystallise or unmix.", "cell": "Number 1 of 6. One cell's values scatter about the glass's.", "atoms_in_the_cell": {"O": 68, "Ta": 20, "Ti": 9}, "structure": {"method": "A learned potential's quench, last relaxed in r²SCAN+rVV10 by our DFT code.", "cubic_cell_side_angstrom": 10.851, "positions_angstrom": {"O": [[4.97, 6.68, 1.35], [6.67, 8.24, 10.69], [9.14, 0.17, 4.52], [5.63, 4.2, 5.17], [4.97, 9.76, 6.18], [9.81, 2.24, 5.98], [7.32, 6.54, 9.09], [4.23, 4.5, 8.11], [5.93, 9.96, 9.11], [10.64, 3.38, 0.65], [2.84, 7.85, 5.08], [6.98, 1.86, 4.99], [4.97, 6.63, 9.73], [8.03, 2.74, 0.09], [10.73, 1.44, 2.74], [2.71, 7.94, 1.49], [3.73, 7.83, 7.53], [8.97, 2.81, 8.57], [6.54, 0.78, 0.65], [4.97, 1.84, 8.7], [5.11, 7.63, 3.96], [6.13, 9.28, 2.07], [8.44, 4.06, 4.71], [1.71, 1.08, 4.88], [4.26, 1.4, 6.16], [8.61, 6.43, 6.26], [7.15, 4.56, 7.45], [0.61, 3.73, 4.16], [8.98, 8.82, 2.94], [7.04, 0.35, 6.94], [7.24, 9.16, 4.71], [7.35, 8.7, 7.2], [9.85, 5.22, 8.28], [7.21, 6.39, 4.01], [4.82, 2.76, 0.43], [9.56, 10.82, 7.43], [8.6, 5.31, 10.73], [10.3, 1.06, 10.19], [5.77, 6.52, 6.49], [9.9, 8.71, 5.98], [3.33, 2.96, 4.15], [7.82, 6.94, 1.57], [0.7, 9.98, 1.34], [0.35, 6.52, 5.4], [5.53, 2.13, 2.94], [1.25, 1.67, 7.55], [2.04, 3.61, 1.9], [9.23, 10.81, 1.33], [1.62, 9.84, 6.49], [8.23, 2.27, 2.54], [9.48, 7.92, 8.58], [10.26, 6.0, 2.67], [2.49, 0.99, 2.16], [6.24, 4.48, 9.78], [3.22, 4.98, 10.67], [3.37, 9.53, 3.26], [6.53, 4.56, 1.49], [0.67, 5.76, 0.17], [4.0, 10.18, 0.36], [2.32, 2.81, 9.89], [1.07, 7.62, 7.47], [2.67, 7.97, 9.88], [8.51, 9.94, 9.86], [3.37, 10.54, 8.07], [0.68, 9.29, 3.86], [0.82, 9.77, 9.31], [2.3, 6.06, 3.33], [10.0, 8.11, 0.34]], "Ta": [[4.11, 3.28, 9.64], [1.7, 2.32, 3.37], [9.88, 6.34, 0.86], [5.32, 0.26, 7.66], [9.52, 1.96, 0.94], [10.3, 9.98, 10.55], [10.18, 1.67, 7.66], [7.67, 8.46, 9.01], [5.08, 2.52, 4.72], [4.62, 8.0, 5.89], [2.62, 10.03, 1.69], [2.28, 8.88, 8.33], [6.54, 6.12, 0.26], [7.29, 5.29, 5.5], [8.34, 9.92, 6.07], [10.14, 10.31, 3.01], [5.87, 9.99, 0.32], [6.48, 2.7, 1.39], [10.13, 6.74, 7.27], [7.18, 8.08, 3.12]], "Ti": [[3.42, 7.55, 3.19], [0.69, 5.51, 3.89], [8.59, 2.24, 4.44], [2.37, 0.71, 6.5], [5.61, 5.63, 8.22], [0.9, 8.46, 5.47], [3.54, 6.74, 0.11], [8.23, 4.38, 9.01], [1.53, 4.04, 0.29]]}}, "density": {"method": "The volume that VASP's r²SCAN+rVV10 gave after the learned potential's quench.", "known_error": "It was 4% from the measured density (root mean square) in 45 oxide glasses and dense films.", "g_per_cm3": 6.68}, "thermal_conductivity": {"method": "Calculated by the harmonic theory of Allen and Feldman, in r²SCAN+rVV10 without spin, by our plane-wave PAW DFT code. That relaxed the cell's atoms again at its volume, to 0.003 eV/Å, and found its force constants by perturbation theory, at 500 eV and Γ. They were interpolated to 4×4×4 wavevectors, with the long-ranged forces of the Born charges. A mode's diffusivity sums its couplings to the others by the heat flux, and we gave that sum's delta function a Gaussian's standard deviation of 1.2 meV, which is four spacings of the lower half of the modes. The modes have Bose–Einstein statistics, and the structure is frozen at every temperature. Anharmonicity, the long free paths of sound waves, any electrons' heat and a film's interfaces are left out.", "known_error": "It usually reads low, and it failed its check on films. For about 55 bulk oxide glasses at room temperature, it gave a median 0.8 of the measured value, and 0.65 to 1.1 for eight in ten. About a quarter of those were measured as diffusivities, which we multiplied by our own heat capacities. For 19 oxide and nitride films the median was 0.8 too, but that range was 0.5 to 1.6, and it predicted the changes between one laboratory's films no better than assuming none. In–Zn and In–Ga–Zn oxides read 0.45 to 0.75, and no oxide of Hf or Zr could be checked. Other temperatures are nearly unchecked, and the cold values can be much lower still, as Si₃N₄'s was at 100 K.", "cautions": ["Some of these results are doubtful; see the notes after them."], "at_300_k_w_per_m_k": 0.778, "along_x_y_and_z_at_300_k_w_per_m_k": [0.781, 0.772, 0.781], "by_temperature_w_per_m_k": {"100 K": 0.391, "150 K": 0.537, "200 K": 0.643, "250 K": 0.721, "300 K": 0.778, "400 K": 0.852, "500 K": 0.895, "600 K": 0.921}, "notes_on_the_results": {"cautions": ["In this cell, some interpolated modes away from Γ are imaginary, and are left out."]}}, "dielectric_response": {"method": "Perturbation theory in r²SCAN+rVV10 by our DFT code, on a shifted 2×2×2 mesh, with the ions' part from the harmonic modes at Γ. One soft mode can dominate that part in a cell.", "known_error": "These weren't themselves checked against measurements. In 356 oxide cells both constants were a median 2% above those of a method in VASP, whose static constant erred by about 25% against measured oxides. That one was 1.6 to 1.8 times too high for five of nine films with much La or Zr, and only 0.4 to 0.6 of the four highest measured constants, those of Nb₂O₅, SrTa₂O₆, LaLuO₃ and a bismuth borate.", "electronic_dielectric_constant": 4.67, "static_dielectric_constant": 25.4, "mean_born_charges_e": {"O": -2.6, "Ta": 6.54, "Ti": 5.09}}, "run_times": ["r²SCAN+rVV10 relaxation, perturbation theory with a field and Allen–Feldman sums in our DFT code (97 atoms): 539 s on 16 vCPUs (AMD EPYC)."]}